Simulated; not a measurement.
{"formula": "TiBr2", "space_group": "P-3m1", "property": "band gap", "method": {"name": "HSE06, without phonons or spin–orbit coupling", "program": "dft", "known_error": "In our tests on 44 magnetic insulators of 3d metals, HSE06 missed the measured gap, mostly an edge of absorption, by 0.7 eV on average, and was usually too wide."}, "notes": ["Those differ slightly, which adds to the error of any difference between the runs, and can by itself fail a check.", "Whether the gap is direct is judged in the zone of the magnetic cell, which is twice as large as the crystal's primitive cell and folds its bands.", "Excitations within a partly filled d shell can absorb light far below this gap.", "The remaining notes are on the crystal's structure and ground state.", "r²SCAN+U+rVV10 can choose the wrong magnetic order, or give one to a crystal that really has none."], "caution": "The crystal's structure or ground state is in some doubt; see the notes after the results.", "structure": {"cell": {"a": 3.894, "c": 6.214}, "sites": [["Ti", "1a", 0, 0, 0], ["Br", "2d", "1/3", "2/3", 0.2443]], "relaxed_in": "r²SCAN+U+rVV10 (U = 1.4 eV on Ti)", "starting_structure": "a calculated one from the Materials Project"}, "values": {"band_gap_eV": 2.6, "gap_type": "indirect", "least_direct_gap_eV": 2.81, "sizes_of_the_largest_moments_within_atomic_spheres_μB": {"Ti": 1.6}}, "ground_state": {"method": "r²SCAN+U+rVV10", "program": "dft", "energy_above_hull_meV_per_atom": 0, "band_gap_eV": 2.11, "magnetic_order": "antiferromagnetic"}, "notes_on_the_results": {"notes": ["The remaining notes are on the crystal's structure and ground state.", "In its magnetic order, a distortion strains the crystal by up to 0.4%, which is averaged out in the structure that is given."]}, "run_times": {"this_property": ["HSE06 single point with band energies (6 atoms, 48 k-points, bands at 6 k-points, spin-polarised): 23 s on 16 vCPUs (AMD EPYC).", "PBEsol+U single point, 2 runs (6 atoms, 16 k-points, spin-polarised): 5 to 6 s each on 4 vCPUs (AMD EPYC).", "PBEsol+U search for the lowest filling of the orbitals (6 atoms, 16 k-points, spin-polarised, light settings): 10 s on 4 vCPUs (AMD EPYC).", "HSE06 single point with band energies (6 atoms, 48 k-points, bands at 6 k-points, spin-polarised): 2.5 min on 16 vCPUs (AMD EPYC).", "Together these used 47 vCPU-minutes."]}}